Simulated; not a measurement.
{"formula": "ZrNiSb", "space_group": "Pnma", "property": "electric field gradients and quadrupole couplings", "method": {"name": "r²SCAN", "program": "our DFT code", "known_error": "In our tests on 74 crystals, 83 quadrupole couplings of various elements lay typically 10% from the measured ones, and within 25% four times in five, though small ones can be far off."}, "notes": ["The gradients are for atoms at rest. Vzz is the tensor's principal value of largest size. A coupling is the size of eQVzz/h, for the isotope's tabulated quadrupole moment Q (Stone, IAEA, INDC(NDS)-0833, 2021).", "Spin–orbit coupling is left out, which can move the gradients at and beside Sb. In our tests it moved some heavy elements' by next to nothing, and Bi's in Bi₂Se₃ by over half.", "The gradient at Ni is less sure than the known error says. In our repeats of gradients over 0.3 × 10²¹ V/m² that passed our other checks, our DFT code's and VASP's sizes differed by over a quarter at 17 of 48 sites of Ni and 12 of 44 of Ir, against 4% of all others."], "caution": "Some of these results are doubtful; see the notes after them.", "structure": {"cell": {"a": 6.757, "b": 4.154, "c": 7.609}, "sites": [["Zr", "4c", 0.0002, 0.25, 0.1935], ["Ni", "4c", 0.3196, 0.25, 0.9112], ["Sb", "4c", 0.2064, 0.25, 0.5923]], "relaxed_in": "r²SCAN", "starting_structure": "a calculated one from the Materials Project"}, "values": {"sites": {"Zr": {"Vzz_1e21_V_per_m2": -3.51, "asymmetry": 0.67, "isotope": "91Zr", "quadrupole_coupling_size_MHz": 15.0, "highest_NQR_line_MHz": 4.18}, "Ni": {"Vzz_1e21_V_per_m2": -1.69, "asymmetry": 0.6, "isotope": "61Ni", "quadrupole_coupling_size_MHz": 6.63, "highest_NQR_line_MHz": 3.51}, "Sb": {"Vzz_1e21_V_per_m2": 9.26, "asymmetry": 0.13, "Vzz_axis": "at 62° to its shortest bond (to Ni)", "isotope": "121Sb", "quadrupole_coupling_size_MHz": 122, "highest_NQR_line_MHz": 36.3}}}, "ground_state": {"method": "r²SCAN", "program": "our DFT code", "energy_above_hull_meV_per_atom": 42, "magnetic_order": "none"}, "notes_on_the_results": {"notes": ["Among the atoms of Sb, Vzz lies along 2 different directions.", "By Löwdin's projections, Sb's p orbital along the axis of Vzz holds 1.22 electrons, and the two across it 1.29 each on average. These counts move charge from anions to cations, so they compare only between sites with like neighbours, and to about 0.03 electron. In our tests an imbalance of under 0.2 electron followed the gradient poorly.", "At Zr and Ni, a coarser mesh of k-points may change the gradient by up to a quarter, or by 0.04 × 10²¹ V/m² where it is small."]}, "run_times": {"this_property": ["Our DFT code, r²SCAN single point with electric field gradients, 2 runs (12 atoms): 14 s (432 k-points) and 18 s (896 k-points) on 16 vCPUs (AMD EPYC).", "Our DFT code, r²SCAN single point (12 atoms, 432 k-points): 19 s on 16 vCPUs (AMD EPYC).", "Together these used 14 vCPU-minutes."]}}